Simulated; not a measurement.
{"material": "amorphous SiO₂/largely crystalline HfO₂ with an oxide layer of 50% Gd and 50% Y", "family": "dipole layers between amorphous silica and largely crystalline hafnia", "design": {"dopant": "Y", "codopant": "Gd", "share": 50}, "added_cations_1e14_per_cm2": {"Gd": 3.63, "Y": 3.63}, "method": "Learned potentials made this structure. NEP89 quenched the two films, and PET-MAD relaxed them, and then, with every mass set to 25 u, melted the middle of the stack at 5000 K, held it at 3200 K for 4.5 ps, cooled it to 1400 K in 9 ps and then to 100 K, and relaxed it. r²SCAN in VASP at 420 eV (PAW, Γ point, dipole correction) then relaxed it for up to 12 steps, towards 0.12 eV/Å. Atoms tagged 0 stayed where the potentials put them, and those tagged 2 moved as one body. A threshold shift is the vacuum step of a blank, which is the same stack with a layer of HfO₂, less this stack's. The learned potential is poor for open 4f shells, so it melted Y in place of Gd, and only the DFT relaxation tells the two apart. There Gd is trivalent, with its 4f electrons held in the core, so their levels are left out of the gap. Our DFT code has no PAW file of Eu, Gd or Yb with 4f in the core, so VASP calculated these cells. The undoped ones are our DFT code's.", "check_against_measurements": "This method missed its check: for six elements, differences between mean shifts were 0.32 V off, where 0.25 was allowed and predicting no change gives 0.44. That supports a large change's direction, and not its size. The other quantities are unchecked. Measured with Gd alone, in other stacks: about −0.35 V from a cap of unknown dose, though +0.11 V without the gate's silicon overlayer (Caraveo-Frescas et al., Applied Physics Letters, 2012). Measured with Y alone, in other stacks: −0.14 V for 0.1 nm of its oxide, and −0.22 V for 0.7 nm (Zheng et al., IEEE Transactions on Electron Devices, 2022).", "limits": "There is no silicon channel, gate metal or fixed charge, and the layer was put at the interface by hand. The potentials have no explicit long-range electrostatics. PET-MAD's energies favour large dipoles more than r²SCAN's do, so it probably exaggerates differences between layers. The slab's free faces can set its gap. The melt's height is fixed by an assumed volume for each oxide, which the added thickness mostly repeats.", "note": "This is one small glass. Its step scatters from glass to glass by 0.6 to 1.2 V, depending on the layer, so only the mean of many is a prediction. A state's shares are of its weight inside VASP's PAW spheres, and another division would give other shares.", "zero_of_the_shifts": "The blank only adds HfO₂ to HfO₂, which should shift nothing, yet its vacuum step lies 0.26 ± 0.05 V from that of the stack with no layer, for an unknown cause. So the zero of these shifts is unsure by about that much, and those from the blank were mostly more negative than the measured ones.", "threshold_shift_of_all_cells_V": {"mean": -0.5, "standard_error": 0.072, "cells": 128, "mean_from_the_stack_with_no_layer": -0.236}, "r2SCAN": {"vacuum_step_hafnia_less_silica_eV": -0.305, "slab_gap_eV": 4.012, "highest_filled_state_shares": {"Si": 0.0, "O": 0.95, "Hf": 0.05, "Gd": 0.0, "Y": 0.0}, "lowest_empty_state_shares": {"Si": 0.09, "O": 0.32, "Hf": 0.13, "Gd": 0.31, "Y": 0.14}, "threshold_shift_V": -2.097, "largest_force_left_eV_per_angstrom": 0.119, "dopants": {"Gd": {"effective_coordination_number": 5.4, "oxygen_bond_angstrom": 2.312, "share_of_its_oxygens_on_Si": 0.52, "share_of_its_oxygens_on_Hf": 0.67}, "Y": {"effective_coordination_number": 4.74, "oxygen_bond_angstrom": 2.259, "share_of_its_oxygens_on_Si": 0.45, "share_of_its_oxygens_on_Hf": 0.65}}, "Si_O_Si_bridges": 38, "oxygens_on_one_Si": 20, "O_O_bonds": 0}, "structure_from_the_learned_potentials": {"cell_angstrom": [10.5, 10.5, 29.0], "elements": "Si O O O O O Si Si Si O O Si O O O O Si O Si O O Si Si O O O Si O O Si O O Si Si O Si O Si O O Si Si Si O O O O O Si O O O O O O O O O Si O O O Si O Si O Si O O O Si O Hf Hf Hf O O O O O O O O O O O O Hf Hf Hf O O Hf Hf Hf O Hf Hf O Hf Hf O O O O O Hf O O O Hf Hf O Hf O O O Hf O Hf O O O O O O O O Hf O O O O O O Hf Hf Hf O Hf O O O O Gd Gd O Gd O Y O O O O O Gd O O Y O O Y O Y", "tags": "11100010111010010101100000010100011110001100100101010010101101101001010122221122211221111112112221212121112211112111221221111222221221212221112211111111111111111111", "positions_angstrom": [[9.166, 6.475, 10.795], [9.059, 5.292, 9.697], [1.467, 8.28, 13.516], [1.648, 9.165, 5.482], [3.771, 7.743, 5.105], [7.476, 1.032, 5.745], [0.531, 2.941, 12.79], [8.667, 5.42, 8.159], [6.357, 5.472, 11.556], [10.364, 4.382, 13.271], [6.27, 4.071, 10.651], [5.131, 8.196, 5.892], [9.182, 9.64, 12.107], [7.151, 5.95, 8.039], [3.136, 3.356, 7.048], [5.604, 9.292, 9.926], [9.757, 3.975, 6.136], [0.102, 6.552, 11.431], [4.71, 3.02, 7.02], [3.834, 3.093, 10.891], [2.075, 4.279, 9.249], [0.182, 9.459, 6.098], [2.316, 7.725, 5.801], [6.136, 0.165, 7.768], [9.752, 8.157, 5.761], [8.655, 4.036, 7.325], [6.038, 0.501, 6.208], [4.733, 8.611, 12.253], [9.465, 2.635, 5.331], [2.372, 3.933, 10.82], [4.958, 1.707, 6.082], [1.26, 6.576, 5.382], [10.224, 6.617, 5.946], [4.888, 8.092, 10.767], [9.798, 1.926, 12.738], [5.268, 2.888, 10.147], [3.242, 10.165, 14.385], [5.891, 5.716, 7.05], [1.317, 1.88, 8.349], [0.708, 3.971, 6.853], [6.364, 0.068, 9.385], [4.779, 3.479, 16.663], [0.189, 0.71, 8.508], [9.818, 6.382, 7.518], [9.758, 6.905, 14.169], [0.458, 9.828, 7.674], [9.933, 0.17, 5.383], [5.996, 1.4, 10.395], [9.016, 1.282, 6.099], [1.127, 3.0, 11.256], [6.062, 6.858, 5.876], [10.381, 0.042, 9.966], [9.345, 1.273, 7.72], [4.539, 5.926, 7.941], [3.626, 7.684, 9.787], [2.402, 7.455, 7.411], [7.965, 5.887, 11.847], [9.585, 5.311, 5.208], [9.194, 9.521, 10.506], [2.542, 5.078, 11.958], [4.741, 8.423, 7.462], [5.778, 6.715, 10.73], [7.908, 6.915, 16.489], [5.104, 2.772, 8.564], [2.558, 8.712, 14.628], [5.697, 9.625, 5.385], [1.774, 3.389, 7.918], [8.914, 7.963, 10.101], [5.662, 4.224, 6.45], [5.768, 5.164, 13.016], [3.788, 7.325, 8.218], [7.899, 10.418, 9.953], [4.294, 4.43, 23.456], [7.794, 9.682, 23.474], [6.043, 1.765, 22.359], [7.794, 0.65, 22.081], [2.987, 9.869, 19.677], [6.649, 7.326, 17.516], [6.045, 8.388, 23.843], [4.294, 3.177, 21.871], [7.797, 8.431, 21.888], [9.574, 7.031, 20.283], [1.404, 5.895, 17.525], [6.041, 5.577, 23.888], [6.04, 0.331, 23.895], [8.109, 0.44, 16.828], [6.067, 1.9, 20.028], [2.979, 6.503, 16.467], [4.262, 8.291, 19.742], [7.749, 6.854, 19.372], [0.228, 4.46, 19.324], [4.294, 0.649, 22.074], [0.846, 6.273, 13.255], [0.675, 2.506, 19.365], [4.293, 9.684, 23.471], [0.793, 0.651, 22.074], [0.793, 4.431, 23.461], [7.745, 2.959, 19.747], [4.296, 8.429, 21.887], [7.063, 1.592, 15.375], [7.792, 4.429, 23.459], [7.574, 4.854, 19.304], [2.543, 0.334, 23.892], [0.891, 2.728, 17.193], [5.393, 9.886, 18.842], [6.332, 3.067, 16.51], [2.545, 7.02, 22.368], [9.54, 3.138, 23.834], [9.497, 1.71, 20.315], [9.001, 2.748, 18.178], [4.143, 1.201, 19.122], [0.912, 6.419, 19.437], [9.546, 8.39, 23.844], [6.815, 9.483, 17.478], [2.659, 6.939, 20.25], [0.672, 8.335, 18.812], [7.794, 5.905, 22.076], [9.543, 1.768, 22.363], [5.96, 7.23, 20.217], [9.545, 7.021, 22.369], [2.545, 5.578, 23.889], [3.096, 0.624, 17.39], [0.384, 0.424, 18.438], [7.902, 8.336, 15.671], [2.475, 1.946, 20.091], [2.545, 3.138, 23.826], [0.789, 3.178, 21.877], [9.544, 0.333, 23.895], [2.544, 1.767, 22.357], [7.793, 3.178, 21.874], [3.513, 7.906, 17.897], [9.543, 5.578, 23.889], [0.795, 5.902, 22.075], [9.058, 6.621, 17.633], [0.794, 8.428, 21.887], [9.886, 1.352, 16.759], [0.793, 9.684, 23.47], [6.044, 7.02, 22.367], [6.042, 3.136, 23.828], [2.015, 9.506, 17.901], [7.028, 2.619, 13.58], [4.085, 2.807, 15.306], [4.295, 5.903, 22.07], [2.544, 8.39, 23.841], [2.379, 1.43, 15.43], [3.717, 4.404, 13.782], [2.21, 5.673, 14.71], [9.816, 4.519, 17.157], [0.318, 0.251, 15.391], [8.194, 4.453, 13.911], [4.243, 2.9, 18.054], [1.85, 2.738, 13.731], [4.382, 5.061, 16.411], [1.798, 8.493, 16.073], [7.334, 10.487, 13.886], [5.396, 9.295, 14.196], [3.886, 7.747, 14.912], [8.935, 2.721, 15.523], [9.632, 9.072, 14.238], [7.892, 5.496, 15.741], [5.761, 0.027, 16.007], [9.893, 9.577, 20.012], [8.143, 9.01, 18.942], [7.923, 1.154, 12.198]]}, "structure_after_r2SCAN": {"cell_angstrom": [10.5, 10.5, 29.0], "elements": "Si O O O O O Si Si Si O O Si O O O O Si O Si O O Si Si O O O Si O O Si O O Si Si O Si O Si O O Si Si Si O O O O O Si O O O O O O O O O Si O O O Si O Si O Si O O O Si O Hf Hf Hf O O O O O O O O O O O O Hf Hf Hf O O Hf Hf Hf O Hf Hf O Hf Hf O O O O O Hf O O O Hf Hf O Hf O O O Hf O Hf O O O O O O O O Hf O O O O O O Hf Hf Hf O Hf O O O O Gd Gd O Gd O Y O O O O O Gd O O Y O O Y O Y", "tags": "11100010111010010101100000010100011110001100100101010010101101101001010122221122211221111112112221212121112211112111221221111222221221212221112211111111111111111111", "positions_angstrom": [[9.119, 6.454, 10.81], [9.049, 5.28, 9.691], [1.665, 8.131, 13.349], [1.648, 9.165, 5.482], [3.771, 7.743, 5.105], [7.476, 1.032, 5.745], [0.362, 2.999, 12.765], [8.667, 5.42, 8.159], [6.314, 5.395, 11.552], [10.286, 4.429, 13.359], [6.231, 3.963, 10.689], [5.131, 8.196, 5.892], [9.137, 9.701, 12.108], [7.151, 5.95, 8.039], [3.136, 3.356, 7.048], [5.68, 9.173, 9.88], [9.757, 3.975, 6.136], [0.046, 6.513, 11.454], [4.71, 3.02, 7.02], [3.744, 3.001, 10.856], [2.05, 4.273, 9.252], [0.182, 9.459, 6.098], [2.316, 7.725, 5.801], [6.136, 0.165, 7.768], [9.752, 8.157, 5.761], [8.655, 4.036, 7.325], [6.038, 0.501, 6.208], [4.844, 8.558, 12.237], [9.465, 2.635, 5.331], [2.308, 3.896, 10.829], [4.958, 1.707, 6.082], [1.26, 6.576, 5.382], [10.224, 6.617, 5.946], [4.908, 8.029, 10.751], [9.444, 2.21, 12.629], [5.2, 2.815, 10.155], [3.294, 10.033, 14.369], [5.891, 5.716, 7.05], [1.317, 1.88, 8.349], [0.708, 3.971, 6.853], [6.347, 0.013, 9.376], [4.617, 3.348, 16.695], [0.189, 0.71, 8.508], [9.818, 6.382, 7.518], [9.783, 7.041, 14.234], [0.458, 9.828, 7.674], [9.933, 0.17, 5.383], [5.886, 1.305, 10.392], [9.016, 1.282, 6.099], [0.994, 3.037, 11.24], [6.062, 6.858, 5.876], [10.373, 0.03, 9.955], [9.345, 1.273, 7.72], [4.539, 5.926, 7.941], [3.616, 7.695, 9.782], [2.402, 7.455, 7.411], [7.909, 5.842, 11.822], [9.585, 5.311, 5.208], [9.176, 9.532, 10.515], [2.518, 5.021, 11.965], [4.741, 8.423, 7.462], [5.702, 6.597, 10.693], [7.677, 6.75, 16.399], [5.104, 2.772, 8.564], [2.597, 8.588, 14.567], [5.697, 9.625, 5.385], [1.774, 3.389, 7.918], [8.873, 7.964, 10.143], [5.662, 4.224, 6.45], [5.743, 5.074, 13.014], [3.788, 7.325, 8.218], [7.885, 10.432, 9.942], [4.069, 4.25, 23.351], [7.569, 9.502, 23.369], [5.818, 1.585, 22.254], [7.569, 0.47, 21.976], [2.784, 9.71, 19.614], [6.443, 7.167, 17.462], [5.82, 8.208, 23.738], [4.07, 2.996, 21.766], [7.572, 8.251, 21.783], [9.365, 6.855, 20.189], [1.234, 5.804, 17.453], [5.816, 5.397, 23.783], [5.815, 0.151, 23.79], [7.971, 0.286, 16.87], [5.871, 1.728, 19.94], [2.849, 6.386, 16.447], [4.066, 8.143, 19.684], [7.535, 6.667, 19.302], [0.098, 4.338, 19.228], [4.069, 0.469, 21.969], [0.78, 6.308, 13.282], [0.471, 2.384, 19.334], [4.068, 9.504, 23.366], [0.568, 0.47, 21.969], [0.568, 4.251, 23.356], [7.543, 2.791, 19.646], [4.071, 8.249, 21.782], [6.884, 1.461, 15.441], [7.567, 4.249, 23.354], [7.372, 4.685, 19.269], [2.318, 0.154, 23.787], [0.76, 2.572, 17.135], [5.207, 9.729, 18.821], [6.182, 2.925, 16.615], [2.32, 6.839, 22.263], [9.315, 2.958, 23.729], [9.272, 1.562, 20.224], [8.894, 2.659, 18.118], [3.932, 1.042, 19.095], [0.708, 6.297, 19.368], [9.322, 8.21, 23.739], [6.642, 9.332, 17.498], [2.445, 6.8, 20.167], [0.473, 8.192, 18.711], [7.569, 5.725, 21.971], [9.318, 1.588, 22.258], [5.746, 7.054, 20.127], [9.32, 6.841, 22.264], [2.32, 5.398, 23.784], [2.94, 0.466, 17.361], [0.214, 0.288, 18.39], [7.588, 8.183, 15.576], [2.254, 1.77, 20.033], [2.32, 2.958, 23.721], [0.564, 2.997, 21.772], [9.32, 0.153, 23.79], [2.319, 1.587, 22.252], [7.568, 2.998, 21.769], [3.33, 7.779, 17.851], [9.318, 5.398, 23.784], [0.57, 5.722, 21.97], [8.827, 6.468, 17.548], [0.569, 8.248, 21.782], [9.735, 1.238, 16.754], [0.568, 9.504, 23.365], [5.819, 6.84, 22.262], [5.817, 2.956, 23.723], [1.841, 9.366, 17.841], [6.724, 2.418, 13.63], [3.981, 2.687, 15.305], [4.07, 5.723, 21.965], [2.319, 8.21, 23.736], [2.271, 1.272, 15.361], [3.676, 4.353, 13.818], [2.094, 5.585, 14.712], [9.783, 4.42, 17.01], [0.154, 0.16, 15.356], [8.074, 4.152, 13.843], [4.015, 2.758, 18.05], [1.636, 2.609, 13.692], [4.237, 4.933, 16.412], [1.734, 8.414, 15.965], [7.379, 10.386, 13.969], [5.489, 9.032, 14.27], [3.876, 7.572, 14.939], [8.751, 2.56, 15.473], [9.386, 9.12, 14.293], [7.74, 5.387, 15.558], [5.637, -0.079, 16.016], [9.718, 9.419, 19.951], [7.956, 8.829, 18.902], [7.724, 1.067, 12.214]]}, "run_times": ["melt and quench of 2 cells with the learned potential PET-MAD, 64 runs (164 atoms): 1,919 to 4,267 s each on 4 vCPUs (AMD EPYC, Intel Xeon).", "r²SCAN relaxation in VASP, 128 runs (164 atoms): 941 to 3,904 s each on 16 vCPUs (AMD EPYC, Intel Xeon).", "HSE06 single point in VASP, 4 runs (164 atoms): 1,253 to 2,311 s each on 16 vCPUs (AMD EPYC, Intel Xeon)."]}